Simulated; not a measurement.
{"material": "Fe(110) on BN(0001) (layered boron nitride structure)", "family": "metal films on covalent crystals", "design": {"metal": "Fe(110)", "substrate": "hBN(0001)"}, "interface": "Fe(110) on BN(0001) (layered boron nitride structure)", "metal_structure": "bcc", "model": "A clean film on a clean face, at 0 K. It is strained to a common cell with at least six of its atoms to a layer, and never to a smaller one or a multiple of that, even where the two lattices match, so it usually meets the face at many different sites. The work of adhesion is the work to part them, or twice the metal's surface energy if that is less. The contact angle follows from it by the Young–Dupré equation.", "method": "r²SCAN+rVV10 with PAW at 450 eV, in the DFT code. The learned potential PET-MAD searched for the face's reconstruction and the film's placing, and DFT relaxed the lowest that it found, with the ceramic's lower half held and the film's outer layers rigid. There is no dipole correction. Each material's crystal and surface energy, and an insulator's band edges, were calculated once beforehand, and aren't among this design's timed runs.", "check_against_measurements": {"summary": "This method failed its check. The work of adhesion was compared with published wetting, mostly read at second hand. Nearly all is of liquid drops, whose works were divided by 0.78, the median ratio of the liquids' measured tensions to the calculated surface energies. On 27 pairs, changes were 0.65 J/m² off, where 0.45 was allowed and predicting none gives 0.61, and the values were 0.7 J/m² too high on average, perhaps because the measured faces were oxidised. Changes of metal on one crystal were 0.44 off, against 0.70, and changes of crystal 0.92, against 0.36. The angle was not scored, and the height and the barrier are unchecked. Only six of the listed crystals were compared, and no film of Sb, Bi or a compound.", "properties": {}}, "warnings": ["PET-MAD has no spin and distorts iron films, so this placing is little better than random. A defect left in the film can lower the work by about 0.25 J/m².", "The pair was screened for reactions by a potential with no spin, which can miss this metal's."], "caution": "Some of these results are doubtful; see the notes after them.", "work_of_adhesion_J_per_m2": 0.3, "work_to_part_J_per_m2": 0.3, "work_to_part_before_sides_relax_J_per_m2": 1.28, "work_to_part_by_PET_MAD_J_per_m2": 1.0, "given_back_as_sides_relax_J_per_m2": {"film": 0.67, "ceramic": 0.31}, "contact_angle_degrees": 153, "metal_surface_energy_J_per_m2": 2.84, "ceramic_surface_energy_mean_of_both_faces_J_per_m2": 0.2, "first_layer_above_highest_ceramic_atom_angstrom": 2.04, "first_layer_to_nearest_ceramic_atom": {"Fe–B": {"least_angstrom": 2.44, "mean_angstrom": 2.49, "film_atoms": 11, "film_atoms_near_the_least": 11, "near_means_within_angstrom": 0.35}, "Fe–N": {"least_angstrom": 2.13, "mean_angstrom": 2.2, "film_atoms": 11, "film_atoms_near_the_least": 11, "near_means_within_angstrom": 0.35}}, "in_the_top_angstrom_of_a_cell_of_the_bare_face": "1 N and 1 B", "area_angstrom2": 65.0, "film_principal_strains": [0.0455, -0.0195], "angle_as_laid_between_film_shortest_in_plane_bond_and_face_shortest_repeat_degrees": 13.9, "k_mesh": [4, 3, 1], "electron_barrier_with_HSE06_edges_eV": 2.91, "ceramic_HSE06_gap_on_its_mesh_eV": 5.73, "barrier_range_over_the_middle_atoms_eV": 0.15, "barrier_definition": "The bulk's HSE06 conduction edge, lined up on the electrostatic potential at the slab's middle atoms, less the slab's r²SCAN+rVV10 Fermi level. The range is the span of those atoms' line-ups. That span is between single sites of a thin, relaxed slab, and isn't the mean's error. In 173 test designs the innermost atoms alone moved the mean by at most about 0.25 eV.", "bulk_HSE06_and_r2SCAN_edges_seconds_on_16_CPUs": 17, "registry": "Every atom of the first layer ends atop one N of the ceramic, within 0.24 Å sideways.", "structure_relaxed_by_PET_MAD": {"cell_angstrom": [[-3.751, -6.497, 0.0], [7.502, -4.331, 0.0], [0.0, 0.0, 29.16]], "elements": ["B", "B", "B", "B", "B", "B", "B", "B", "B", "B", "B", "B", "N", "N", "N", "N", "N", "N", "N", "N", "N", "N", "N", "N", "B", "B", "B", "B", "B", "B", "B", "B", "B", "B", "B", "B", "N", "N", "N", "N", "N", "N", "N", "N", "N", "N", "N", "N", "B", "B", "B", "B", "B", "B", "B", "B", "B", "B", "B", "B", "N", "N", "N", "N", "N", "N", "N", "N", "N", "N", "N", "N", "B", "B", "B", "B", "B", "B", "B", "B", "B", "B", "B", "B", "N", "N", "N", "N", "N", "N", "N", "N", "N", "N", "N", "N", "Fe", "Fe", "Fe", "Fe", "Fe", "Fe", "Fe", "Fe", "Fe", "Fe", "Fe", "Fe", "Fe", "Fe", "Fe", "Fe", "Fe", "Fe", "Fe", "Fe", "Fe", "Fe", "Fe", "Fe", "Fe", "Fe", "Fe", "Fe", "Fe", "Fe", "Fe", "Fe", "Fe", "Fe", "Fe", "Fe", "Fe", "Fe", "Fe", "Fe", "Fe", "Fe", "Fe", "Fe"], "positions_angstrom": [[0.01, -5.77, 5.502], [-1.24, -3.605, 5.502], [3.761, -7.936, 5.502], [2.511, -5.77, 5.502], [1.26, -3.605, 5.502], [0.01, -1.439, 5.502], [5.011, -5.77, 5.502], [3.761, -3.605, 5.502], [-1.24, -7.936, 5.502], [-2.49, -5.77, 5.502], [2.511, -10.101, 5.502], [1.26, -7.936, 5.502], [-1.24, -5.048, 5.5], [5.011, -7.214, 5.5], [2.511, -7.214, 5.5], [1.26, -5.048, 5.5], [0.01, -2.883, 5.5], [6.262, -5.048, 5.5], [3.761, -5.048, 5.5], [2.511, -2.883, 5.5], [-2.49, -7.214, 5.5], [3.761, -9.38, 5.5], [1.26, -9.38, 5.5], [0.01, -7.214, 5.5], [-1.25, -5.053, 8.813], [5.001, -7.218, 8.813], [2.5, -7.218, 8.813], [1.25, -5.053, 8.813], [0.0, -2.887, 8.813], [6.251, -5.053, 8.813], [3.751, -5.053, 8.813], [2.5, -2.887, 8.813], [1.25, -0.722, 8.813], [3.751, -9.384, 8.813], [5.001, -2.887, 8.813], [0.0, -7.218, 8.813], [0.0, -5.775, 8.813], [-1.25, -3.609, 8.813], [3.751, -7.94, 8.813], [2.501, -5.775, 8.813], [1.25, -3.609, 8.813], [0.0, -1.444, 8.813], [5.001, -5.775, 8.813], [3.751, -3.609, 8.813], [-1.25, -7.94, 8.813], [-2.5, -5.775, 8.813], [2.501, -10.106, 8.813], [1.25, -7.94, 8.813], [0.003, -5.779, 12.349], [-1.248, -3.613, 12.345], [3.754, -7.944, 12.344], [2.503, -5.779, 12.345], [1.253, -3.613, 12.348], [0.002, -1.448, 12.346], [5.004, -5.779, 12.346], [3.754, -3.613, 12.347], [-1.248, -7.944, 12.35], [-2.498, -5.779, 12.349], [2.503, -10.11, 12.345], [1.253, -7.944, 12.346], [-1.248, -5.057, 12.347], [5.003, -7.222, 12.342], [2.503, -7.222, 12.344], [1.253, -5.057, 12.348], [0.002, -2.891, 12.345], [6.254, -5.057, 12.342], [3.753, -5.057, 12.346], [2.503, -2.891, 12.35], [1.252, -0.726, 12.348], [3.753, -9.388, 12.345], [5.003, -2.891, 12.346], [0.002, -7.222, 12.348], [-1.247, -5.074, 16.01], [5.005, -7.22, 15.948], [2.516, -7.231, 16.0], [1.262, -5.074, 16.051], [-0.001, -2.915, 16.1], [6.236, -5.088, 15.959], [3.785, -5.078, 15.965], [2.519, -2.906, 16.129], [1.252, -0.747, 16.062], [3.756, -9.41, 15.998], [5.022, -2.903, 16.041], [0.01, -7.229, 16.006], [0.01, -5.786, 15.843], [-1.251, -3.624, 15.914], [3.762, -7.957, 15.858], [2.526, -5.778, 15.895], [1.263, -3.626, 16.012], [-0.009, -1.474, 15.993], [5.007, -5.794, 15.781], [3.774, -3.633, 16.01], [2.508, -1.469, 15.906], [-2.498, -5.804, 15.857], [6.256, -3.648, 15.869], [1.264, -7.954, 15.868], [5.017, -14.505, 18.086], [3.794, -12.38, 18.084], [2.593, -10.184, 17.933], [7.601, -14.286, 18.101], [6.282, -12.219, 17.939], [4.973, -10.113, 17.913], [3.736, -7.97, 17.92], [8.888, -12.234, 17.923], [7.471, -10.132, 17.913], [2.397, -14.493, 17.978], [6.265, -16.557, 17.933], [4.674, -16.224, 19.815], [3.354, -14.225, 19.902], [1.27, -12.72, 19.579], [6.862, -15.324, 19.826], [5.36, -13.022, 19.85], [3.675, -11.052, 19.824], [2.068, -9.24, 19.815], [7.654, -12.406, 19.825], [6.102, -10.633, 19.806], [4.636, -8.663, 19.826], [2.764, -6.948, 19.816], [5.758, -14.743, 21.642], [4.053, -12.972, 21.642], [2.348, -11.2, 21.642], [8.145, -13.759, 21.642], [6.44, -11.987, 21.642], [4.735, -10.216, 21.642], [3.03, -8.444, 21.642], [8.827, -11.003, 21.642], [7.122, -9.231, 21.642], [1.666, -13.956, 21.642], [7.463, -16.515, 21.642], [5.417, -16.121, 23.66], [3.712, -14.35, 23.66], [2.007, -12.578, 23.66], [7.804, -15.137, 23.66], [6.099, -13.365, 23.66], [4.394, -11.594, 23.66], [2.689, -9.822, 23.66], [8.486, -12.381, 23.66], [6.781, -10.609, 23.66], [5.076, -8.837, 23.66], [3.371, -7.066, 23.66]]}, "structure_relaxed_by_DFT": {"cell_angstrom": [[-3.751, -6.497, 0.0], [7.502, -4.331, 0.0], [0.0, 0.0, 29.16]], "elements": ["B", "B", "B", "B", "B", "B", "B", "B", "B", "B", "B", "B", "N", "N", "N", "N", "N", "N", "N", "N", "N", "N", "N", "N", "B", "B", "B", "B", "B", "B", "B", "B", "B", "B", "B", "B", "N", "N", "N", "N", "N", "N", "N", "N", "N", "N", "N", "N", "B", "B", "B", "B", "B", "B", "B", "B", "B", "B", "B", "B", "N", "N", "N", "N", "N", "N", "N", "N", "N", "N", "N", "N", "B", "B", "B", "B", "B", "B", "B", "B", "B", "B", "B", "B", "N", "N", "N", "N", "N", "N", "N", "N", "N", "N", "N", "N", "Fe", "Fe", "Fe", "Fe", "Fe", "Fe", "Fe", "Fe", "Fe", "Fe", "Fe", "Fe", "Fe", "Fe", "Fe", "Fe", "Fe", "Fe", "Fe", "Fe", "Fe", "Fe", "Fe", "Fe", "Fe", "Fe", "Fe", "Fe", "Fe", "Fe", "Fe", "Fe", "Fe", "Fe", "Fe", "Fe", "Fe", "Fe", "Fe", "Fe", "Fe", "Fe", "Fe", "Fe"], "positions_angstrom": [[0.01, -5.77, 5.502], [-1.24, -3.605, 5.502], [3.761, -7.936, 5.502], [2.511, -5.77, 5.502], [1.26, -3.605, 5.502], [0.01, -1.439, 5.502], [5.011, -5.77, 5.502], [3.761, -3.605, 5.502], [-1.24, -7.936, 5.502], [-2.49, -5.77, 5.502], [2.511, -10.101, 5.502], [1.26, -7.936, 5.502], [-1.24, -5.048, 5.5], [5.011, -7.214, 5.5], [2.511, -7.214, 5.5], [1.26, -5.048, 5.5], [0.01, -2.883, 5.5], [6.262, -5.048, 5.5], [3.761, -5.048, 5.5], [2.511, -2.883, 5.5], [-2.49, -7.214, 5.5], [3.761, -9.38, 5.5], [1.26, -9.38, 5.5], [0.01, -7.214, 5.5], [-1.25, -5.053, 8.813], [5.001, -7.218, 8.813], [2.5, -7.218, 8.813], [1.25, -5.053, 8.813], [0.0, -2.887, 8.813], [6.251, -5.053, 8.813], [3.751, -5.053, 8.813], [2.5, -2.887, 8.813], [1.25, -0.722, 8.813], [3.751, -9.384, 8.813], [5.001, -2.887, 8.813], [0.0, -7.218, 8.813], [0.0, -5.775, 8.813], [-1.25, -3.609, 8.813], [3.751, -7.94, 8.813], [2.501, -5.775, 8.813], [1.25, -3.609, 8.813], [0.0, -1.444, 8.813], [5.001, -5.775, 8.813], [3.751, -3.609, 8.813], [-1.25, -7.94, 8.813], [-2.5, -5.775, 8.813], [2.501, -10.106, 8.813], [1.25, -7.94, 8.813], [0.065, -5.798, 12.189], [-1.185, -3.633, 12.165], [3.815, -7.964, 12.157], [2.564, -5.798, 12.172], [1.315, -3.632, 12.177], [0.065, -1.467, 12.165], [5.066, -5.798, 12.142], [3.815, -3.632, 12.176], [-1.186, -7.963, 12.179], [-2.436, -5.798, 12.168], [2.565, -10.128, 12.16], [1.315, -7.963, 12.179], [-1.186, -5.076, 12.176], [5.066, -7.242, 12.147], [2.565, -7.241, 12.173], [1.315, -5.076, 12.185], [0.064, -2.911, 12.168], [6.316, -5.076, 12.144], [3.815, -5.076, 12.161], [2.565, -2.91, 12.186], [1.315, -0.745, 12.179], [3.815, -9.407, 12.163], [5.066, -2.911, 12.171], [0.064, -7.242, 12.195], [-1.088, -5.127, 15.569], [5.168, -7.273, 15.318], [2.684, -7.275, 15.559], [1.434, -5.115, 15.592], [0.158, -2.964, 15.546], [6.404, -5.139, 15.316], [3.941, -5.118, 15.304], [2.675, -2.958, 15.593], [1.406, -0.801, 15.575], [3.917, -9.46, 15.558], [5.174, -2.956, 15.539], [0.174, -7.284, 15.594], [0.177, -5.838, 15.474], [-1.098, -3.679, 15.41], [3.93, -8.004, 15.408], [2.699, -5.824, 15.438], [1.42, -3.674, 15.491], [0.148, -1.524, 15.417], [5.166, -5.846, 15.131], [3.926, -3.682, 15.423], [2.667, -1.512, 15.489], [-2.338, -5.856, 15.443], [6.414, -3.698, 15.394], [1.43, -8.001, 15.458], [5.186, -14.548, 17.702], [3.779, -12.526, 17.652], [2.625, -10.349, 17.555], [7.73, -14.276, 17.7], [6.368, -12.241, 17.652], [5.031, -10.201, 17.625], [3.916, -7.961, 17.581], [9.048, -12.263, 17.614], [7.692, -10.194, 17.609], [2.557, -14.627, 17.609], [6.604, -16.552, 17.675], [4.958, -16.024, 19.741], [3.327, -14.18, 19.755], [1.554, -12.5, 19.23], [7.301, -15.112, 19.792], [5.63, -13.244, 19.748], [3.953, -11.38, 19.709], [2.186, -9.592, 19.705], [7.927, -12.254, 19.726], [6.341, -10.455, 19.711], [4.675, -8.703, 19.724], [2.886, -7.0, 19.73], [5.271, -14.616, 21.734], [3.566, -12.844, 21.734], [1.861, -11.072, 21.734], [7.658, -13.632, 21.734], [5.953, -11.86, 21.734], [4.248, -10.088, 21.734], [2.543, -8.316, 21.734], [8.34, -10.876, 21.734], [6.635, -9.104, 21.734], [1.179, -13.828, 21.734], [6.976, -16.388, 21.734], [4.93, -15.994, 23.752], [3.225, -14.222, 23.752], [1.52, -12.45, 23.752], [7.317, -15.01, 23.752], [5.612, -13.238, 23.752], [3.907, -11.466, 23.752], [2.202, -9.694, 23.752], [7.999, -12.254, 23.752], [6.294, -10.482, 23.752], [4.589, -8.71, 23.752], [2.884, -6.938, 23.752]]}, "notes_on_the_results": {"warnings": ["The first layer's atoms have moved sideways against one another by 0.8 Å in rms, so that layer has turned or rearranged under the rest of the film, and the results are for that structure. In PET-MAD this placing takes 1.00 J/m² to part, against a median of 0.91 for all 16.", "The ceramic's top, from which the height is taken, is at its highest B, and 0.20 Å above the bare face's. Of the atoms in its outer 1 Å, 9 of 12 B have risen by 0.15 to 0.21 Å, 1 of 12 N has risen by 0.10 Å and 1 of 12 N has sunk by 0.26 Å. The rest have kept their heights within 0.1 Å."]}, "run_times": ["search of a film's placings with PET-MAD (140 atoms): 215 s on 16 vCPUs (AMD EPYC).", "r²SCAN+rVV10 relaxation of a slab (140 atoms): 1,697 s on 60 vCPUs (Intel Xeon).", "r²SCAN+rVV10 relaxation of a slab, 4 runs (44 to 96 atoms): 33 to 1,386 s each on 16 vCPUs (AMD EPYC, Intel Xeon).", "r²SCAN+rVV10 levels of a slab (140 atoms): 142 s on 60 vCPUs (Intel Xeon)."]}